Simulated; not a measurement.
{"formula": "SrNb2Ir2", "space_group": "I4/mmm", "property": "relaxed structure and formation energy", "method": {"name": "r²SCAN", "program": "dft", "known_error": "On alloys and other crystals with few anions or none in our tests, it missed measured formation enthalpies by 0.05 eV per atom and volumes by 1.5% on average. Its competing phases and elements may have used any of our builds. Put on one zero, their energies agreed within 0.13 meV per atom in nine of ten, but about one magnetic run in fifty ended in another state."}, "notes": ["A learned potential took the relaxation's first steps, and DFT finished it. No distortion of lower symmetry was looked for, except any that an order of spins or orbitals brings, so the crystal may be unstable against one.", "The values with spin–orbit coupling rest on a further run, with no atom moved. All the others leave it out.", "The hull is built from a list of measured and predicted phases of these elements, in the same method. Most of those were relaxed by a learned potential and then loosely by DFT, which in a few left the potential's cell as it was.", "In our tests the cohesive energies of 22 transition metals missed by 0.4 eV per atom on average, and a compound carries its elements' errors in proportion.", "The states at the Fermi level are averaged over about 0.1 eV.", "Our list of phases has no other structure of this formula, so none was compared."], "structure": {"cell": {"a": 4.498, "c": 10.524}, "sites": [["Sr", "2a", 0, 0, 0], ["Nb", "4d", 0, 0.5, 0.25], ["Ir", "4e", 0, 0, 0.3719]], "relaxed_in": "r²SCAN", "before_relaxation": {"source": "a calculated one from the Alexandria database", "space_group": "I4/mmm", "cell": {"a": 4.521, "c": 10.59}, "sites": [["Sr", "2a", 0, 0, 0], ["Nb", "4d", 0, 0.5, 0.25], ["Ir", "4e", 0, 0, 0.3723]]}}, "values": {"formation_energy_eV_per_atom": -0.495, "energy_above_hull_meV_per_atom": 0, "cohesive_energy_eV_per_atom": 6.28, "band_gap_eV": 0.0, "states_at_fermi_level_per_eV_per_atom": 0.52, "unenhanced_sommerfeld_coefficient_mJ_per_K2_per_mol_of_atoms": 1.23, "density_g_per_cm3": 10.26, "volume_Å3_per_atom": 21.29, "magnetic_order": "none", "formation_energy_with_spin_orbit_eV_per_atom": -0.497, "band_gap_with_spin_orbit_eV": 0.0, "states_at_fermi_level_with_spin_orbit_per_eV_per_atom": 0.54, "dimensions_of_bonding": 3, "is_polar": false, "nearest_neighbours_Å": {"Nb–Ir": 2.59, "Sr–Ir": 3.45}, "neighbours": {"Sr": "8 Ir at 3.45 Å and 8 Nb at 3.46 Å", "Nb": "4 Ir at 2.59 Å, 4 Nb at 3.18 Å and 4 Sr at 3.46 Å [distorted cuboctahedron]", "Ir": "4 Nb at 2.59 Å, 1 Ir at 2.70 Å and 4 Sr at 3.45 Å"}, "lowest_mixture_of_other_formulas": [{"formula": "NbIr", "space_group": "Cmcm", "share_of_atoms": 0.7, "formation_energy_eV_per_atom": -0.59}, {"formula": "Sr6Ir", "space_group": "Pnma", "share_of_atoms": 0.233, "formation_energy_eV_per_atom": -0.158, "structure_is_from": "Alexandria"}, {"formula": "Nb3Ir", "space_group": "Pm-3n", "share_of_atoms": 0.067, "formation_energy_eV_per_atom": -0.487, "structure_is_from": "the Materials Project"}], "energy_above_that_mixture_meV_per_atom": -13}, "notes_on_the_results": {"notes": ["The formation energy is relative to fcc Sr (ferromagnetic in r²SCAN, unlike the real metal; the moments lower that metal by about 8 meV per Sr atom), bcc Nb and fcc Ir.", "No lower state came from starting with parallel or opposed spins."]}, "run_times": {"relaxation_and_ground_state": ["The learned potential PET-MAD, first guess at the structure, which DFT may not use (5 atoms): 12 s on 4 vCPUs (AMD EPYC).", "r²SCAN single point, 11 runs: from 7 s (5 atoms, 75 k-points, spin-polarised) to 20 s (10 atoms, 144 k-points, spin-polarised, light settings) on 4 vCPUs (AMD EPYC), summing to 2.4 min.", "r²SCAN relaxation (5 atoms, 400 k-points, 5 steps): 12 s on 4 vCPUs (AMD EPYC).", "r²SCAN single point with band energies (5 atoms, 400 k-points, bands at 199 k-points): 15 s on 4 vCPUs (AMD EPYC).", "r²SCAN single point with density of states (5 atoms, 243 k-points, 1,944-point k-mesh for the density of states): 13 s on 4 vCPUs (AMD EPYC).", "r²SCAN+SOC single point with density of states (5 atoms, 243 k-points, 1,944-point k-mesh for the density of states): 14 s on 16 vCPUs (AMD EPYC).", "Together these used 17 vCPU-minutes."]}}